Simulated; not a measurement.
{"formula": "In3(PO4)2", "space_group": "I-43d", "property": "surface energy and band edges", "of": {"face": "(1 1 0)", "termination": "half a plane of O, with O (out of PO3) at 0.73 Å, half a plane of In2P2O4 at 1.32 Å, PO2 (out of PO3) at 1.98 Å, half a plane of O at 2.53 Å and In4O2 at 3.27 Å beneath it as cut"}, "method": {"name": "r²SCAN on a slab, with HSE06 for the band edges that are marked so", "program": "dft", "known_error": "In our tests on ten faces, ionisation energies were on average 0.4 eV off in HSE06 and 0.8 in r²SCAN, and up to 1.1 and 1.7 too low (MgO), and seven faces' affinities 0.3 and 0.4 eV off on average, and up to 0.9 and 1.2; the surface energy is untested."}, "notes": ["The band edges are the crystal's own, and leave out the face's states in the gap.", "The cut isn't flat, but goes round some atoms.", "The cut breaks 13.6 In–O (2.10 to 2.47 Å) bonds per nm², for the two new faces together.", "The slab is bare and stoichiometric. A learned potential (PET-OMat) chose its cut and starting positions, from which r²SCAN relaxed it, with its middle held. A reconstruction may have been missed.", "The remaining notes are on the crystal's structure and ground state.", "The gap in r²SCAN is typically 20 to 30% too narrow, by our tests."], "caution": "Some of these results are doubtful; see the notes after them.", "values": {"surface_energy_J_per_m2": 0.85, "ionisation_energy_eV": 7.63, "electron_affinity_eV": 3.87, "ionisation_energy_hse06_eV": 8.09, "electron_affinity_hse06_eV": 3.61, "gap_at_face_eV": 2.98, "filled_surface_states_above_valence_top_eV": 0.4, "empty_surface_states_below_conduction_bottom_eV": 0.38, "tensile_surface_stress_averaged_over_directions_N_per_m": 0.4, "outer_atoms_move_out_from_slab_middle_A": {"O": -1.01}}, "structure": {"cell": {"a": 11.165}, "sites": [["In", "24d", 0.2558, 0, 0.25], ["P", "16c", 0.0452, 0.0452, 0.0452], ["O", "16c", 0.214, 0.214, 0.214], ["O", "48e", 0.0376, 0.3812, 0.1263]], "relaxed_in": "r²SCAN", "starting_structure": "a measured one from the Crystallography Open Database", "slab": {"atoms": 156, "thickness_A": 23.7, "surface_cell": {"a": 9.67, "b": 9.67, "gamma": 109.5}}}, "ground_state": {"method": "r²SCAN", "program": "dft", "energy_above_hull_meV_per_atom": 0, "magnetic_order": "none"}, "notes_on_the_results": {"notes": ["Relaxing moves O atoms by up to 1.6 Å, so the values are of a face that has rearranged, and may no longer end as it was cut.", "The surface stress isn't converged with thickness: a thinner slab gives 0.1 N/m.", "Another cut of this face, which the learned potential puts about as low or lower, wasn't calculated to the end or failed a check."]}, "run_times": {"this_property": ["The learned potential PET-OMat, first guess at the structure, which DFT may not use (52 atoms): 8 s on 4 vCPUs (AMD EPYC).", "The learned potential PET-OMat, screening and relaxations of candidate slabs, 7 runs: from 9 s (at most 128 atoms) to 11 min (at most 200 atoms, 2 faces) on 16 vCPUs, summing to 43 min.", "r²SCAN single point, 17 runs: from 16 s (104 atoms, 4 k-points, cell with vacuum) to 14 min (260 atoms, 15 k-points, cell with vacuum) on 16 vCPUs, summing to 94 min.", "r²SCAN single point, 5 runs: from 70 s (52 atoms, 36 k-points) to 9.8 min (52 atoms, 324 k-points) on 4 vCPUs (Intel Xeon), summing to 20 min.", "r²SCAN single point, 2 runs (52 atoms): 7 s (300 k-points) and 11 s (360 k-points) on one H100 GPU.", "r²SCAN relaxation in a fixed cell, 3 runs (104 atoms, cell with vacuum): from 8 s (4 k-points, 13 steps) to 11 s (16 k-points, 7 steps) on one H100 GPU, summing to 27 s.", "r²SCAN relaxation in a fixed cell, 8 runs (cell with vacuum): from 35 s (104 atoms, 4 k-points, 7 steps) to 24 min (156 atoms, 16 k-points, 10 steps) on 16 vCPUs, summing to 45 min.", "r²SCAN single point with band energies, 2 runs (156 atoms, cell with vacuum): 1.8 min (25 k-points, bands at 8 k-points) and 7.1 min (9 k-points, bands at 14 k-points) on 16 vCPUs.", "r²SCAN single point with band energies, 2 runs (52 atoms, bands at 1 k-point): 20 s (2×2×2 k-mesh) and 32 s (3×3×3 k-mesh) on 4 vCPUs (Intel Xeon).", "HSE06 single point with band energies (52 atoms, 2×2×2 k-mesh, bands at 1 k-point): 72 s on 16 vCPUs (AMD EPYC).", "HSE06 single point, 3 runs (104 atoms, 4 k-points, cell with vacuum): 2.4 to 6.6 min each on 16 vCPUs, summing to 13 min.", "Together these used 56 vCPU-hours and 45 s of an H100.", "These runs were for 6 cuts of its faces together."]}}